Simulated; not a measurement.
{"formula": "NdNi2Al3", "space_group": "P6/mmm", "property": "vacancy", "of": {"defect": "Nd vacancy", "charge": 0}, "method": {"name": "r²SCAN supercell, relaxed in a fixed cell", "program": "our DFT code", "known_error": "In 25 pure metals the vacancy's energy was 0.3 eV from the measured one on average and up to 1.1 eV off; no alloy or metallic compound was checked, and of magnetic compounds only two oxides, whose O vacancies were 0.3 and 0.9 eV too high."}, "notes": ["It is in a supercell of 48 atoms that repeats every 9.6 Å.", "The 4f electrons of Nd are held in the core, so their moments are left out, and their number can't change beside a vacancy.", "In the compound the chemical potential of Nd is at most its element's, and wherever it is lower, the vacancy costs less by as much.", "The remaining notes are on the crystal's structure and ground state.", "Nd is calculated as trivalent, with its 4f electrons held in the core, so their moment and levels are left out. Its PAW file is pslibrary's, regenerated with an added f projector that was set by agreement with VASP."], "structure": {"cell": {"a": 5.316, "c": 4.002}, "sites": [["Nd", "1a", 0, 0, 0], ["Ni", "2c", "1/3", "2/3", 0], ["Al", "3g", 0.5, 0, 0.5]], "relaxed_in": "r²SCAN", "starting_structure": "a calculated one from the Materials Project"}, "values": {"formation_energy_with_its_atom_put_in_its_element_eV": 4.78, "the_same_with_no_atom_moved_eV": 4.91, "element_as": "double hcp Nd (space group P6_3/mmc)", "change_of_net_moment_without_4f_moments_muB": 0.0}, "ground_state": {"method": "r²SCAN", "program": "our DFT code", "energy_above_hull_meV_per_atom": 28, "magnetic_order_without_4f_moments": "none"}, "notes_on_the_results": {"notes": ["Relaxing moves the nearest atoms: 6 Ni by 0.03 Å inwards; 12 Al by 0.02 Å inwards.", "A learned potential (PET-OMat) gave DFT its first guess, and found no other low minimum by pushing the atoms around this vacancy.", "The remaining notes are on the crystal's structure and ground state.", "The crystal lies 28 meV per atom above another structure of this formula, one built by analogy with a form of LaNi₂Al₃, in space group Cmcm."]}, "run_times": {"this_property": ["The learned potential PET-OMat, relaxations of a supercell with a vacancy (47 atoms, 1 defect position): 34 s on 16 vCPUs (Intel Xeon).", "Our DFT code, r²SCAN relaxation in a fixed cell, 2 runs (3×3×3 k-mesh, 4 steps): 35 s (48 atoms) and 60 s (47 atoms) on 16 vCPUs (Intel Xeon).", "Our DFT code, r²SCAN single point, 4 runs (47 atoms): from 12 s (3×3×3 k-mesh) to 88 s (192 k-points) on 16 vCPUs (Intel Xeon), summing to 3.4 min.", "Our DFT code, r²SCAN single point, 2 runs (6 atoms): 6 s (216 k-points) and 17 s (1,536 k-points) on 4 vCPUs (Intel Xeon).", "Together these used 90 vCPU-minutes.", "Its runs, timed or not, include those on the perfect crystal, but not any shared ones behind its element's energy."]}}